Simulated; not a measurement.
{"formula": "Na3Sb", "space_group": "P6_3/mmc", "property": "the gap in a hybrid that is tuned to an exact condition in this crystal", "method": {"name": "an optimally tuned hybrid, starting from the crystal as relaxed in r²SCAN+rVV10", "program": "Our DFT code; Quantum ESPRESSO 7.5 and the patched development version 8.0dev_s227 for the tuning; Wannier90 4.0.3", "run_in": "an optimally tuned hybrid with spin–orbit coupling", "in_general": "It is a PBE-based variant of Wing et al.'s hybrid (arXiv:2012.03278). Exact exchange has a share 1/ε∞ at long range. At short range it is tuned until removing an electron from a valence Wannier function costs its level's depth. Elements beyond Ni bring spin–orbit coupling. On 16 simple solids' measured cells, ours missed measured gaps by 0.13 eV on average, 0.4 at worst, allowing for omitted zero-point motion. Quantum ESPRESSO gives the energies, Wannier90 the function, pydefect the images' term and our DFT code the bands. Our own scripts find the share and the function's level and spread, and take spin–orbit coupling and off-mesh edges from a simpler hybrid.", "caveats": ["With r²SCAN's permittivity in place of a hybrid's, this version's gaps lay 0.1 eV under the published method's on average in 16 solids, and 0.3 eV under at most."]}, "notes": ["The crystal as relaxed in r²SCAN+rVV10 was calculated, with no atom moved, in a hybrid based on PBE whose share of exact exchange changes smoothly with the distance between electrons, from one value to another, and is half-way at 1.3 Å. That distance, set by a range parameter of 0.2 per bohr, is held fixed. Quantum ESPRESSO and Wannier90 tuned the share, and our DFT code gave the bands.", "The share at short range was tuned on a Wannier function of the topmost isolated valence bands (3 per formula unit), the one whose mean level was highest in a first trial. Its centre is at Sb, and its spread is 3.85 Å²."], "structure": {"cell": {"a": 5.305, "c": 9.436}, "sites": [["Na", "2b", 0, 0, 0.25], ["Na", "4f", "1/3", "2/3", 0.5832], ["Sb", "2c", "1/3", "2/3", 0.25]], "relaxed_in": "r²SCAN+rVV10", "starting_structure": "a measured one from the Crystallography Open Database"}, "values": {"band_gap_by_the_optimally_tuned_hybrid_in_eV": 1.29, "excess_of_the_least_direct_gap_over_the_band_gap_by_the_optimally_tuned_hybrid_in_eV": 0, "tuned_share_of_exact_exchange_at_short_range_in_%": 39.9, "spread_of_the_Wannier_function_that_it's_tuned_on_in_Å²": 3.85}, "notes_on_the_results": {"notes": ["At long range the share is 14.1%, the inverse of the electronic permittivity, which by perturbation theory in r²SCAN is 7.10, the mean of the principal values 7.00, 7.15 and 7.15.", "In exact theory, taking an electron out of the highest filled level costs just that level's depth. A solid's bands are too spread out to show whether a hybrid obeys this, so it is asked of the function. In a cell of 32 atoms, with 0.30 eV added for the hole's periodic images, taking the electron out cost 0.13 eV more than the depth at a share of 26%, and 0.04 eV more than the depth at a share of 36%. A straight line through those gives the tuned share, 39.9%. An error of a tenth in the images' term would move that by 3.1 points.", "Band gap in the tuned hybrid, with spin–orbit coupling: 1.29 eV, direct, at Γ. Without the coupling the band gap is 1.50 eV."]}, "run_times": {"this_calculation": ["Our DFT code, r²SCAN DFPT permittivity and Born charges with their ground state (8 atoms, 144 k-points, 405-point k-mesh for the density and further k-points of its own for the field's response): 28 s on 16 vCPUs (AMD EPYC).", "pydefect, image-charge correction: 3 s on 4 vCPUs (AMD EPYC).", "Our DFT code, PBE-based global hybrid single point (8 atoms, 75 k-points): 18 s on 16 vCPUs (Intel Xeon).", "Our DFT code, PBE-based global hybrid single point with band energies (8 atoms, 75 k-points, bands at 3 k-points): 36 s on 16 vCPUs (Intel Xeon).", "Our DFT code, range-separated hybrid single point (8 atoms, 75 k-points): 20 s on 16 vCPUs (Intel Xeon).", "Our DFT code, r²SCAN+SOC single point with band energies (8 atoms, 75 k-points, with a search for the band edges over many further k-points): 4 s on 16 vCPUs (AMD EPYC).", "Our DFT code, PBE-based global hybrid+SOC single point (8 atoms, 75 k-points): 2.0 min on 16 vCPUs (Intel Xeon)."]}}